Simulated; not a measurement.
{"formula": "Ni2FeTi3(PO4)6", "space_group": "R3", "property": "refractive index and optical absorption", "method": {"name": "r²SCAN+U by independent particles, moved to HSE06's gap, without excitons, local fields, phonons or spin–orbit coupling", "program": "dft", "known_error": "We have no test on magnets, and in our tests on 54 other crystals with direct gaps over 1.2 eV, it missed the refractive index measured below the gap by 3% on average."}, "notes": ["In a magnet one shift for all transitions is crude, and those within an ion's own shell, which colour many such crystals, are missing.", "HSE06 can hold up moments and open a false gap in a compound that is really a metal, as many with one d electron or a mixed valence are.", "The onsets share the error of HSE06's gap. In our tests on 44 magnetic insulators of 3d metals, HSE06 missed the measured gap, mostly an edge of absorption, by 0.7 eV on average, and was usually too wide.", "Coordinates of k are in the reciprocal axes of the conventional cell.", "The remaining notes are on the crystal's structure and ground state.", "In our tests on oxides, the gap in r²SCAN with a U missed measured ones by 0.5 eV on average, and was about as often too wide as too narrow.", "r²SCAN+U can choose the wrong magnetic order, or give one to a crystal that really has none."], "caution": "The crystal's structure or ground state is in some doubt; see the notes after the results.", "values": {"refractive_index_at_long_wavelengths": 1.95, "electronic_permittivity": 3.81, "refractive_index_at_589_nm": 1.9, "refractive_index_at_589_nm_by_polarisation": {"across c": 1.92, "along c": 1.87}, "birefringence_at_long_wavelengths": 0.166, "birefringence_at_589_nm": 0.054, "abbe_number": null, "onset_of_direct_absorption_at_1_per_μm_eV": 0.97, "onset_above_band_gap_eV": 0.03, "onset_of_direct_absorption_at_10_per_μm_eV": 1.08, "direct_absorption_at_589_nm_per_μm": 0, "efficiency_of_an_ideal_solar_cell_0.5_μm_thick_by_direct_absorption_percent": 10.3}, "structure": {"cell": {"a": 8.585, "c": 20.323}, "sites": [["Ni", "3a", 0, 0, 0.0002], ["Ni", "3a", 0, 0, 0.4978], ["Fe", "3a", 0, 0, 0.1402], ["Ti", "3a", 0, 0, 0.3507], ["Ti", "3a", 0, 0, 0.642], ["Ti", "3a", 0, 0, 0.8547], ["P", "9b", 0.0352, 0.3672, 0.9115], ["P", "9b", 0.0406, 0.6712, 0.4137], ["O", "9b", 0.0008, 0.8093, 0.8089], ["O", "9b", 0.0058, 0.1925, 0.3054], ["O", "9b", 0.0172, 0.1798, 0.9233], ["O", "9b", 0.0184, 0.8384, 0.4222], ["O", "9b", 0.1244, 0.4539, 0.8486], ["O", "9b", 0.1636, 0.6978, 0.3549], ["O", "9b", 0.1629, 0.6912, 0.7342], ["O", "9b", 0.1631, 0.4925, 0.2418]], "relaxed_in": "r²SCAN+U (U = 2.4 eV on Ni, 2.5 eV on Fe and 1.4 eV on Ti)", "starting_structure": "a calculated one from the Materials Project"}, "ground_state": {"method": "r²SCAN+U", "program": "dft", "energy_above_hull_meV_per_atom": 29, "magnetic_order": "ferrimagnetic", "kind_of_order_is_decided_in_this_method": false}, "notes_on_the_results": {"notes": ["Every transition is moved up by 0.48 eV, which makes the least direct gap 0.97 eV, as in HSE06. The band gap in HSE06 is 0.94 eV, and without phonons nothing is absorbed between the two.", "The transition across r²SCAN+U's least direct gap, at the zone-boundary point k = (0.5, 0, 0.5), is forbidden or nearly so: its Kane energy 2|p|²/m is under 0.01 eV. No transition at that point up to 3.0 eV higher has a mean Kane energy of 1 eV.", "Up to 8 eV, the mean ε₂, smoothed by 0.1 eV, has peaks of 1.6 at 1.1 eV, 3.0 at 4.8 eV and 2.0 at 6.6 eV.", "The mean index rises by 0.0863 from 656 to 486 nm, for an Abbe number of 10.5, which doesn't count, since the crystal absorbs at or near those wavelengths.", "Sunlight (AM1.5G) offers 51.5 mA/cm² above the band gap of 0.94 eV, of which a film 500 nm thick on a mirror, with no reflection at its front, absorbs 17.9. With only the radiative loss of a perfect absorber with that gap, a film's efficiency would be 10.3%.", "The remaining notes are on the crystal's structure and ground state.", "The magnetic order is undecided, since the lowest states are too close to rank with confidence."]}, "run_times": {"this_property": ["HSE06 single point with band energies, 2 runs (36 atoms, 16 k-points, bands at 3 k-points, spin-polarised): 2.0 to 2.5 min each on 16 vCPUs (AMD EPYC).", "PBEsol+U single point, 2 runs (36 atoms, 9 k-points, spin-polarised): 22 to 26 s each on 4 vCPUs (AMD EPYC).", "PBEsol+U search for the lowest filling of the orbitals (36 atoms, 9 k-points, spin-polarised, light settings): 6.5 min on 4 vCPUs (AMD EPYC).", "r²SCAN+U single point with independent-particle optics (36 atoms, 98 k-points, 259 bands, k·p interpolation between the k-points, spin-polarised): 2.2 min on 16 vCPUs (AMD EPYC).", "r²SCAN+U single point with independent-particle optics (36 atoms, 98 k-points, 1 k-point for the optics, 71 empty bands, spin-polarised): 1.9 min on 16 vCPUs (AMD EPYC).", "Together these used 2.8 vCPU-hours."]}}